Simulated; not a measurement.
{"formula": "CaHf2Zr3N6", "space_group": "C2/m", "property": "optical response and colour of a metal", "method": {"name": "r²SCAN", "program": "dft", "known_error": "In our tests on 21 metals, its reflectance near 633 nm missed the measured one by 4 percentage points in the median, but by 19 to 28 in copper, TiN and AuAl₂, and in an earlier test by 38 in VN."}, "notes": ["The spectrum is that of independent particles, without local fields or spin–orbit coupling. The free electrons' damping isn't calculated, but taken as 0.1 eV. The transitions between bands are smeared by 0.1 eV, and their lifetimes, which would smooth peaks and dips, are left out.", "A reflectance is a flat surface's at normal incidence, and the colour is that of its mirror reflection in daylight. They and ε are means over polarisations. The film is free-standing and has that mean ε, and the sunlight is AM1.5G. The sphere is far smaller than the wavelength, and a value for a range is a mean over photon energy. The dip is the lowest clear local minimum from 390 to 750 nm, and its place is only rough.", "The lowest plasmon is taken as the first energy at which ε₁ rises through zero with an ε₂ under 2, or under 5 if that zero is sharp. The strongest peak of energy loss can lie far higher."], "values": {"unscreened_plasma_energy_of_free_electrons_eV": 4.92, "least_unscreened_plasma_energy_over_polarisations_eV": 4.29, "polarisation_of_plasmon_and_onset": "in the direction in which the crystal conducts best", "lowest_plasmon_eV": 2.69, "interband_onset_eV": null, "width_of_clear_window_above_plasmon_eV": 0.2, "reflectance_percent": {"450 nm": 8, "550 nm": 78, "633 nm": 85, "650 nm": 86}, "permittivity_at_633_nm": {"ε1": -8.5, "ε2": 2.4}, "dip_in_reflectance": {"wavelength_nm": 440, "reflectance_percent": 6}, "interband_ε2": {"0.5 eV": 109, "0.75 eV": 36, "1 eV": 18, "1.25 eV": 8.5, "1.5 eV": 5.9, "2 eV": 1.9, "3 eV": 1.8, "5 eV": 4.3}, "plasmonic_quality_−ε1/ε2_at_633_nm": 3.6, "colour_CIELAB": {"L*": 90, "a*": -13, "b*": 64, "C*": 65}, "sunlight_absorbed_by_an_opaque_piece_percent": 26, "daylight_through_a_10_nm_film_percent": 77, "width_of_hyperbolic_range_eV": 0.0, "absorption_of_a_small_sphere_in_water_um2_per_um3": {"400 to 700 nm": 49, "700 to 1350 nm": 2.8}, "mean_interband_ε2_from_800_to_2500_nm": 27}, "structure": {"cell": {"a": 14.17, "b": 3.24, "c": 6.534, "beta": 103.31}, "sites": [["Ca", "2a", 0, 0, 0], ["Hf", "4i", 0.335, 0, 0.6666], ["Zr", "2c", 0, 0, 0.5], ["Zr", "4i", 0.3362, 0, 0.1693], ["N", "4i", 0.1693, 0, 0.5786], ["N", "4i", 0.1726, 0, 0.0932], ["N", "4i", 0.496, 0, 0.7338]], "relaxed_in": "r²SCAN", "starting_structure": "a calculated one from the Alexandria database"}, "ground_state": {"method": "r²SCAN", "program": "dft", "energy_above_hull_meV_per_atom": 46, "magnetic_order": "none"}, "notes_on_the_results": {"notes": ["The free electrons' plasma energy is 4.92 eV (5.5 along b, 4.9 at 31° from c and 4.3 at 18° from a). The plasmon is given for light polarised in the direction in which the crystal conducts best. With the transitions between bands, the lowest plasmon lies at 2.69 eV, where that polarisation's ε₁ rises through zero and ε₂, with the free electrons' part, is 0.81.", "For light polarised in the direction in which the crystal conducts best, the ε₂ of the transitions between bands is already over 1 at 0.3 eV, the lowest energy that is looked at, so no onset is given. But it falls under 1 higher up. Counting only energies below 5 eV, it stays there longest from 2.17 eV, and that stretch ends at 2.89 eV. It stays under 1 from the plasmon up to 2.89 eV, which is a clear window of 0.20 eV.", "At 633 nm, by axis, ε is −9.0 + 1.8i at 46° from a, −8.3 + 3.6i at 33° from c and −8.3 + 1.7i along b. Depending on the polarisation, the reflectance runs from 78 to 89%, a contrast of 11 points.", "Between 0.5 and 5 eV, a small sphere of it in water absorbs with its most prominent peak at 2.34 eV, where its cross-section for each volume is 207 μm² per μm³ and ε is −3.6 + 0.90i for the polarisation that absorbs most. The sphere's plasmon needs ε₁ near −3.5 and a small ε₂.", "From 2.66 eV to 2.73 eV, ε₁ is negative for one polarisation and positive for another. But to count as hyperbolic it has to be larger in size than ε₂ in both, and no such range is 0.05 eV wide. Within that stretch it comes nearest at 2.70 eV, where ε is −0.33 + 0.98i perpendicular to the ab plane and 0.44 + 1.1i along a."]}, "run_times": {"this_property": ["r²SCAN single point with independent-particle optics (12 atoms, 450 k-points, 225-point k-mesh for the optics, 143 bands, k·p interpolation between the k-points): 47 s on 16 vCPUs (AMD EPYC)."]}}